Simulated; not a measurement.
{"material": "P2₁/m TaSe₃(10-1) on Fm-3m Rh(111)", "family": "joints between two conductors", "design": {"substrate": "Rh", "film": "TaSe3", "fit": 1}, "method": "One abrupt interface between two stoichiometric slabs in vacuum, at 0 K, with the film strained to the substrate. Indices are on the axes of each space group's standard setting. Each crystal was relaxed beforehand in r²SCAN+rVV10 in VASP. The learned potential PET-MAD ranked its faces and endings, and with D3 chose the arrangement, and but for magnetic metals and some other magnets set the film's thinning and inner displacements and each slab's far face, which DFT holds as they are. r²SCAN+rVV10 in our DFT code (PAW, 480 eV, dipole correction) relaxed up to 6 Å on each side of the interface, and the same atoms of each slab alone, for up to three pairs of endings. The values are those of the pair with the highest work of separation less the cost of its two cuts, which is the potential's less what the bare slabs gain in DFT.", "check_against_measurements": {"summary": "The works were compared with published values for 30 pairs. The 6 pairs of solid elements, whose values rest on estimated surface energies, were 0.27 J/m² off (root mean square), but the 24 of a metal on a carbide, nitride or boride, mostly measured as liquid drops and then raised by 28% (the median by which the solid metals' calculated surface energies exceed their liquids' measured surface tensions), were 1.3 J/m² too high on average, and their differences hardly beat predicting none (1.15 against 1.26 J/m²). The work functions of 41 faces, nearly all of elements, were 0.31 eV off, and 0.11 eV too low on average. Works between other compounds, and the distance, are unchecked. About a fifth of the library was added after this comparison: most of its magnets, ordered alloys and semimetals, every crystal of over 24 atoms, and those with Pr, Nd or a noble gas.", "properties": {"work of separation": {"bar": "missed, with an error in a change of 1.18 J/m², against a bar of 0.45 and 1.44 for predicting no change", "least_change_taken_as_resolved": "1.45 J/m²"}, "contact potential": {"bar": "missed, with an error in a change of 0.41 eV, against a bar of 0.30 and 0.82 for predicting no change", "least_change_taken_as_resolved": "0.45 eV"}}}, "warnings": ["Nothing tests how far the two crystals would react in time, or whether this interface could be grown. Other faces, endings or oxygen contents can give very different values."], "substrate": {"formula": "Rh", "space_group": "Fm-3m", "lattice_lengths_A": [3.795, 3.795, 3.795], "face": "(111)", "cells_in_the_ending": 1, "outer_planes_before_relaxing": "Rh, Rh at 2.2 Å", "bare_work_function_eV": 5.22}, "film": {"formula": "TaSe3", "space_group": "P2_1/m", "lattice_lengths_A": [9.876, 3.516, 10.539], "face": "(10-1)", "cells_in_the_ending": 1, "outer_planes_before_relaxing": "Se, Se at 0.4 Å, Se at 1.1 Å, Ta at 1.7 Å", "on_the_relaxed_bare_face": "each element's outermost atom lies at a depth of 0.0 Å for Se and 1.6 Å for Ta", "note": "The lattice lengths are the unstrained crystal's, and the bare levels the strained film's.", "bare_work_function_eV": 5.26}, "fit": "2 cells of TaSe₃(10-1) on 14 of Rh(111), with [010] along [2-31], in 87.3 Å² and 148 atoms; the film is strained by +0.9% and +0.7% in the plane and −0.5% along its normal", "values": {"work_of_separation_J_per_m2": 1.31, "shortest_distance_across_A": 2.33, "contact_potential_eV": 0.04}, "standard_errors": {}, "definitions": {"work_of_separation_J_per_m2": "The energy to part the interface into two relaxed slabs, with the film still strained.", "shortest_distance_across_A": "The shortest distance between an atom of the substrate and one of the film.", "contact_potential_eV": "The film's work function less the substrate's, on the bare faces that join."}, "search": ["the learned potential PET-MAD, with D3's dispersion, relaxed 32 placings, and has a work of separation of 1.41 J/m² for this one", "TaSe₃ ends, before relaxing and in one cell of its face, in Se, Se at 0.4 Å, Se at 1.1 Å, Ta at 1.7 Å"], "other_endings": [], "bonding": "shortest distance across 2.33 Å (Se–Rh, the film's atom first); contacts within 1.17 times their covalent radii and 0.7 Å of both atoms' shortest: Se–Rh 19.5 per nm² at 2.33–3.04 Å", "structure": {"cell_A": [[-1.342, 6.971, 0.0], [-12.074, -2.324, 0.0], [0.0, 0.0, 40.96]], "symbols": "Rh Rh Rh Rh Rh Rh Rh Rh Rh Rh Rh Rh Rh Rh Rh Rh Rh Rh Rh Rh Rh Rh Rh Rh Rh Rh Rh Rh Rh Rh Rh Rh Rh Rh Rh Rh Rh Rh Rh Rh Rh Rh Rh Rh Rh Rh Rh Rh Rh Rh Rh Rh Rh Rh Rh Rh Rh Rh Rh Rh Rh Rh Rh Rh Rh Rh Rh Rh Rh Rh Rh Rh Rh Rh Rh Rh Rh Rh Rh Rh Rh Rh Rh Rh Se Se Se Ta Se Se Ta Se Se Ta Se Se Ta Se Se Se Se Se Se Ta Se Se Ta Se Se Ta Se Se Ta Se Se Se Se Se Se Ta Se Se Ta Se Se Ta Se Se Ta Se Se Se Se Se Se Ta Se Se Ta Se Se Ta Se Se Ta Se Se Se", "substrate_atoms": 84, "positions_from_the_learned_potential_A": [[-9.39, 0.77, 6.81], [-10.73, 1.55, 8.95], [-10.73, 0.0, 11.11], [-9.36, 0.76, 13.3], [-10.71, 1.55, 15.46], [-10.67, 0.02, 17.65], [-10.73, 3.1, 6.81], [-12.07, 3.87, 8.95], [-12.07, 2.33, 11.11], [-10.72, 3.1, 13.3], [-12.07, 3.9, 15.46], [-11.97, 2.35, 17.54], [-6.71, 0.77, 6.81], [-8.05, 1.55, 8.95], [-8.04, 0.0, 11.11], [-6.7, 0.77, 13.32], [-8.04, 1.54, 15.5], [-8.04, -0.01, 17.81], [-8.05, 3.1, 6.81], [-9.39, 3.87, 8.95], [-9.38, 2.33, 11.11], [-8.05, 3.1, 13.32], [-9.38, 3.88, 15.51], [-9.38, 2.31, 17.63], [-9.39, 5.42, 6.81], [-9.39, -0.78, 8.95], [-10.73, 4.65, 11.11], [-9.38, 5.42, 13.33], [-9.36, -0.76, 15.52], [-10.68, 4.66, 17.65], [-4.02, 0.77, 6.81], [-5.37, 1.55, 8.95], [-5.36, 0.0, 11.11], [-4.03, 0.77, 13.31], [-5.37, 1.55, 15.47], [-5.37, 0.01, 17.68], [-5.36, 3.1, 6.81], [-6.71, 3.87, 8.95], [-6.7, 2.33, 11.11], [-5.38, 3.1, 13.31], [-6.7, 3.88, 15.51], [-6.72, 2.32, 17.61], [-6.71, 5.42, 6.81], [-6.71, -0.78, 8.95], [-8.04, 4.65, 11.11], [-6.71, 5.43, 13.34], [-6.7, -0.78, 15.54], [-8.06, 4.61, 17.73], [-1.34, 0.77, 6.81], [-2.68, 1.55, 8.95], [-2.68, 0.0, 11.11], [-1.34, 0.78, 13.32], [-2.68, 1.55, 15.45], [-2.67, 0.03, 17.71], [-2.68, 3.1, 6.81], [-4.02, 3.87, 8.95], [-4.02, 2.33, 11.11], [-2.69, 3.11, 13.32], [-4.03, 3.89, 15.49], [-4.04, 2.32, 17.62], [-4.02, 5.42, 6.81], [-5.37, 6.19, 8.95], [-5.36, 4.65, 11.11], [-4.02, 5.43, 13.3], [-4.02, -0.77, 15.52], [-5.41, 4.63, 17.7], [-10.73, -1.55, 6.81], [-12.07, -0.78, 8.95], [-12.07, -2.32, 11.11], [-10.72, -1.55, 13.31], [-12.06, -0.76, 15.46], [-12.06, -2.31, 17.64], [-12.07, 0.77, 6.81], [-1.34, 3.87, 8.95], [-1.34, 2.33, 11.11], [-12.05, 0.78, 13.3], [-1.34, 3.9, 15.44], [-1.41, 2.39, 17.57], [-1.34, 5.42, 6.81], [-2.68, 6.19, 8.95], [-2.68, 4.65, 11.11], [-1.33, 5.43, 13.29], [-2.7, 6.2, 15.48], [-2.72, 4.65, 17.71], [-11.62, 1.34, 34.15], [-9.17, 1.8, 33.7], [-6.6, 2.29, 32.99], [-10.36, -0.23, 32.46], [-0.96, 1.58, 32.05], [-3.96, 2.8, 31.97], [-5.42, 0.71, 31.25], [-8.19, 0.18, 30.85], [-11.17, 1.42, 30.54], [-1.87, 3.21, 30.15], [-3.33, 1.12, 29.4], [-6.34, 2.34, 29.35], [-8.99, 1.83, 28.93], [-0.67, 1.65, 28.41], [-10.17, -0.18, 27.69], [-7.73, 0.23, 27.25], [-5.06, 2.65, 26.02], [-2.6, 3.06, 25.58], [-12.11, 1.23, 24.87], [-3.79, 1.05, 24.34], [-6.41, 0.56, 23.79], [-9.32, 1.79, 23.94], [-10.8, -0.32, 23.29], [-1.54, 1.47, 22.78], [-4.55, 2.69, 22.34], [-7.35, 2.18, 21.93], [-8.86, 0.08, 21.36], [-11.66, 1.31, 21.44], [-2.16, 3.05, 20.78], [-6.57, 0.45, 19.85], [-3.53, 1.09, 19.75], [-12.28, -0.64, 19.42], [-12.29, 4.82, 34.15], [-9.84, 5.29, 33.7], [-7.27, 5.77, 32.99], [-11.03, 3.26, 32.46], [-1.63, 5.07, 32.05], [-4.63, 6.29, 31.97], [-6.09, 4.2, 31.25], [-8.87, 3.66, 30.85], [-11.84, 4.91, 30.54], [-2.54, 6.7, 30.15], [-4.0, 4.61, 29.4], [-7.01, 5.82, 29.35], [-9.66, 5.31, 28.93], [-1.34, 5.13, 28.41], [-10.84, 3.31, 27.69], [-8.4, 3.71, 27.25], [-4.39, -0.83, 26.02], [-3.27, 6.55, 25.58], [-12.78, 4.71, 24.87], [-4.46, 4.54, 24.34], [-7.07, 4.03, 23.79], [-9.99, 5.25, 23.95], [-11.48, 3.16, 23.28], [-2.24, 4.94, 22.71], [-5.22, 6.21, 22.36], [-8.03, 5.66, 21.94], [-9.52, 3.55, 21.29], [-12.31, 4.82, 21.44], [-1.52, -0.24, 20.79], [-7.07, 4.1, 20.0], [-4.05, 4.62, 19.75], [-1.15, 5.14, 19.48]], "relaxed_positions_A": [[-9.39, 0.77, 6.81], [-10.73, 1.55, 8.95], [-10.73, 0.0, 11.11], [-9.37, 0.76, 13.29], [-10.73, 1.54, 15.44], [-10.67, 0.04, 17.61], [-10.73, 3.1, 6.81], [-12.07, 3.87, 8.95], [-12.07, 2.33, 11.11], [-10.73, 3.1, 13.29], [-12.09, 3.9, 15.44], [-11.98, 2.37, 17.53], [-6.71, 0.77, 6.81], [-8.05, 1.55, 8.95], [-8.04, 0.0, 11.11], [-6.7, 0.77, 13.31], [-8.05, 1.54, 15.47], [-8.04, 0.02, 17.75], [-8.05, 3.1, 6.81], [-9.39, 3.87, 8.95], [-9.38, 2.33, 11.11], [-8.05, 3.1, 13.31], [-9.39, 3.88, 15.47], [-9.41, 2.33, 17.6], [-9.39, 5.42, 6.81], [-9.39, -0.78, 8.95], [-10.73, 4.65, 11.11], [-9.38, 5.42, 13.31], [-9.38, -0.76, 15.5], [-10.69, 4.67, 17.61], [-4.02, 0.77, 6.81], [-5.37, 1.55, 8.95], [-5.36, 0.0, 11.11], [-4.04, 0.77, 13.3], [-5.38, 1.55, 15.46], [-5.4, 0.02, 17.66], [-5.36, 3.1, 6.81], [-6.71, 3.87, 8.95], [-6.7, 2.33, 11.11], [-5.37, 3.1, 13.3], [-6.7, 3.88, 15.52], [-6.74, 2.32, 17.62], [-6.71, 5.42, 6.81], [-6.71, -0.78, 8.95], [-8.04, 4.65, 11.11], [-6.7, 5.42, 13.33], [-6.71, -0.78, 15.5], [-8.09, 4.62, 17.68], [-1.34, 0.77, 6.81], [-2.68, 1.55, 8.95], [-2.68, 0.0, 11.11], [-1.35, 0.78, 13.3], [-2.7, 1.55, 15.46], [-2.68, 0.05, 17.72], [-2.68, 3.1, 6.81], [-4.02, 3.87, 8.95], [-4.02, 2.33, 11.11], [-2.69, 3.11, 13.31], [-4.05, 3.89, 15.5], [-4.05, 2.32, 17.61], [-4.02, 5.42, 6.81], [-5.37, 6.19, 8.95], [-5.36, 4.65, 11.11], [-4.03, 5.43, 13.3], [-4.03, -0.78, 15.54], [-5.45, 4.63, 17.88], [-10.73, -1.55, 6.81], [-12.07, -0.78, 8.95], [-12.07, -2.32, 11.11], [-10.73, -1.55, 13.29], [-12.09, -0.77, 15.44], [-12.07, -2.28, 17.65], [-12.07, 0.77, 6.81], [-1.34, 3.87, 8.95], [-1.34, 2.33, 11.11], [-12.06, 0.78, 13.29], [-1.36, 3.89, 15.44], [-1.39, 2.39, 17.59], [-1.34, 5.42, 6.81], [-2.68, 6.19, 8.95], [-2.68, 4.65, 11.11], [-1.34, 5.43, 13.29], [-2.7, 6.2, 15.48], [-2.73, 4.66, 17.72], [-11.57, 1.34, 34.17], [-9.12, 1.81, 33.72], [-6.55, 2.3, 33.01], [-10.31, -0.22, 32.48], [-0.9, 1.59, 32.07], [-3.9, 2.81, 31.99], [-5.37, 0.72, 31.27], [-8.14, 0.18, 30.87], [-11.12, 1.43, 30.56], [-1.81, 3.22, 30.17], [-3.27, 1.13, 29.42], [-6.28, 2.35, 29.38], [-8.94, 1.84, 28.95], [-0.62, 1.65, 28.43], [-10.12, -0.17, 27.71], [-7.68, 0.23, 27.27], [-5.0, 2.66, 26.04], [-2.55, 3.07, 25.6], [-12.06, 1.23, 24.89], [-3.73, 1.06, 24.36], [-6.35, 0.56, 23.83], [-9.29, 1.79, 23.99], [-10.76, -0.32, 23.29], [-1.48, 1.47, 22.79], [-4.5, 2.7, 22.38], [-7.3, 2.18, 21.98], [-8.79, 0.09, 21.41], [-11.58, 1.33, 21.43], [-2.08, 3.03, 20.78], [-6.58, 0.43, 19.8], [-3.49, 1.13, 19.75], [-12.19, -0.61, 19.43], [-12.24, 4.83, 34.17], [-9.79, 5.3, 33.72], [-7.22, 5.78, 33.01], [-10.98, 3.26, 32.48], [-1.58, 5.07, 32.07], [-4.57, 6.3, 31.99], [-6.04, 4.2, 31.27], [-8.81, 3.67, 30.87], [-11.79, 4.91, 30.56], [-2.48, 6.71, 30.17], [-3.94, 4.61, 29.42], [-6.95, 5.83, 29.38], [-9.61, 5.32, 28.95], [-1.29, 5.14, 28.43], [-10.79, 3.31, 27.71], [-8.35, 3.72, 27.27], [-4.33, -0.82, 26.04], [-3.22, 6.55, 25.6], [-12.73, 4.72, 24.89], [-4.4, 4.55, 24.36], [-7.02, 4.04, 23.82], [-9.95, 5.25, 23.98], [-11.45, 3.17, 23.28], [-2.19, 4.96, 22.69], [-5.17, 6.22, 22.38], [-7.97, 5.67, 21.98], [-9.42, 3.56, 21.3], [-12.25, 4.82, 21.42], [-1.45, -0.19, 20.75], [-7.03, 4.11, 19.91], [-3.98, 4.65, 19.82], [-1.12, 5.11, 19.48]], "largest_force_eV_per_A": 0.078}, "run_times": ["structure search with the learned potential PET-MAD and D3 (148 atoms): 158 s on 16 vCPUs (Intel Xeon).", "r²SCAN+rVV10 relaxation of a slab in our DFT code, 3 runs (64 to 148 atoms): 103 to 527 s each on 16 vCPUs (AMD EPYC).", "r²SCAN+rVV10 single point of a slab in our DFT code (148 atoms): 530 s on 60 vCPUs (Intel Xeon).", "r²SCAN+rVV10 single point of a slab in our DFT code, 2 runs (64 to 84 atoms): 126 to 197 s each on 16 vCPUs (AMD EPYC)."]}